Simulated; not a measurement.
{"formula": "Ba3Mg2Cu2Sb4", "space_group": "P-3m1", "property": "relaxed structure and formation energy", "method": {"name": "r²SCAN+rVV10", "program": "dft", "known_error": "On compounds with a large volume per atom in our tests, it missed measured formation enthalpies by 0.06 eV per atom and volumes by 1.7% on average. Its competing phases and elements may have used one too. Put on one zero, their energies agreed within 0.13 meV per atom in nine of ten, but about one magnetic run in fifty ended in another state."}, "notes": ["A learned potential took the relaxation's first steps, and DFT finished it. No distortion of lower symmetry was looked for, except any that an order of spins or orbitals brings, so the crystal may be unstable against one.", "The values with spin–orbit coupling rest on a further run, with no atom moved. All the others leave it out.", "The hull is built from a list of measured and predicted phases of these elements, in the same method. Most of those were relaxed by a learned potential and then loosely by DFT, which in a few left the potential's cell as it was.", "In our tests the cohesive energies of 22 transition metals missed by 0.4 eV per atom on average, and a compound carries its elements' errors in proportion.", "A label such as Ba1 counts that element's sites, in the structure's order.", "The formation energy is relative to bcc Ba, hcp Mg, fcc Cu and rhombohedral Sb.", "Our list of phases has no other structure of this formula, so none was compared.", "With spin–orbit coupling a gap in r²SCAN+rVV10 is usually too narrow, so it needn't be nearer the real one than the gap without."], "caution": "Some of these results are doubtful; see the notes after them.", "structure": {"cell": {"a": 4.66, "c": 17.629}, "sites": [["Ba", "1a", 0, 0, 0], ["Ba", "2c", 0, 0, 0.2658], ["Mg", "2d", "1/3", "2/3", 0.4435], ["Cu", "2d", "1/3", "2/3", 0.8667], ["Sb", "2d", "1/3", "2/3", 0.1328], ["Sb", "2d", "1/3", "2/3", 0.6082]], "relaxed_in": "r²SCAN+rVV10", "before_relaxation": {"source": "a calculated one, made by putting other elements into a structure from the Materials Project or the Crystallography Open Database and relaxing it with the learned potential PET-OMat", "space_group": "P-3m1", "cell": {"a": 4.711, "c": 17.786}, "sites": [["Ba", "1a", 0, 0, 0], ["Ba", "2c", 0, 0, 0.266], ["Mg", "2d", "1/3", "2/3", 0.4438], ["Cu", "2d", "1/3", "2/3", 0.8666], ["Sb", "2d", "1/3", "2/3", 0.133], ["Sb", "2d", "1/3", "2/3", 0.6086]]}}, "values": {"formation_energy_eV_per_atom": -0.885, "energy_above_hull_meV_per_atom": 8, "cohesive_energy_eV_per_atom": 3.59, "band_gap_eV": 0.38, "gap_is_direct": false, "least_direct_gap_eV": 0.91, "density_g_per_cm3": 5.38, "volume_Å3_per_atom": 30.14, "magnetic_order": "none", "formation_energy_with_spin_orbit_eV_per_atom": -0.885, "band_gap_with_spin_orbit_eV": 0.25, "least_direct_gap_with_spin_orbit_eV": 0.79, "dimensions_of_bonding": 3, "is_polar": false, "nearest_neighbours_Å": {"Cu–Sb": 2.69, "Mg–Sb": 2.84, "Ba–Sb": 3.49}, "neighbours": {"Ba1": "6 Sb at 3.57 Å and 6 Cu at 3.57 Å", "Ba2": "6 Sb (3 at 3.49 and 3 at 3.57 Å) and 3 Cu at 3.56 Å", "Mg": "4 Sb (3 at 2.84 and 1 at 2.90 Å) and 3 Mg at 3.35 Å", "Cu": "3 Sb at 2.69 Å and 6 Ba (3 at 3.56 and 3 at 3.57 Å)", "Sb1": "3 Cu at 2.69 Å and 6 Ba at 3.57 Å", "Sb2": "4 Mg (3 at 2.84 and 1 at 2.90 Å) and 3 Ba at 3.49 Å"}, "lowest_mixture_of_other_formulas": [{"formula": "BaCuSb", "space_group": "P6_3/mmc", "share_of_atoms": 0.545, "formation_energy_eV_per_atom": -0.837, "structure_is_from": "the Materials Project"}, {"formula": "BaMg2Sb2", "space_group": "P-3m1", "share_of_atoms": 0.455, "formation_energy_eV_per_atom": -0.958, "structure_is_from": "the Materials Project"}], "energy_above_that_mixture_meV_per_atom": 8}, "notes_on_the_results": {"notes": ["With a gap as narrow as this crystal's, r²SCAN+rVV10 can put the wrong valley lowest, as it does in Ge.", "No moments survive from a start with parallel spins.", "The band gap is indirect, from Γ to L. The least direct gap lies at Γ.", "In r²SCAN+rVV10, a gap as narrow as this crystal's is often half the real one, or less."]}, "run_times": {"relaxation_and_ground_state": ["The learned potential PET-MAD, first guess at the structure, which DFT may not use (11 atoms): 12 s on 4 vCPUs (Intel Xeon).", "r²SCAN+rVV10 single point, 5 runs (11 atoms): from 10 s (54 k-points, light settings) to 17 s (144 k-points) on 4 vCPUs (AMD EPYC), summing to 68 s.", "r²SCAN+rVV10 single point (11 atoms, 256 k-points): 8 s on 16 vCPUs (AMD EPYC).", "r²SCAN+rVV10 relaxation (11 atoms, 72 k-points, 5 steps): 9 s on 16 vCPUs (AMD EPYC).", "r²SCAN+rVV10 single point with band energies, 2 runs (11 atoms, 98 k-points): 10 s (bands at 30 k-points) and 13 s (bands at 73 k-points) on 16 vCPUs (AMD EPYC).", "r²SCAN+rVV10+SOC single point with band energies, 2 runs (11 atoms, 54 k-points): 14 s (with a search for the band edges over many further k-points) and 16 s (bands at 10 k-points) on 16 vCPUs (AMD EPYC).", "Together these used 24 vCPU-minutes."]}}